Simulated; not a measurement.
{"formula": "CrNb2Te6", "space_group": "C2/m", "property": "Bader charges", "method": {"name": "r²SCAN+rVV10, with Bader's analysis of the density", "program": "our DFT code", "known_error": "In our tests on over 100 crystals, our DFT code's and VASP's mean charges of an element differed by 0.01 e in the median, and by about 0.3 e at most, in perchlorates, where our DFT code's match a calculation with all the electrons."}, "notes": ["Sites are numbered by element in the order of the structure's list, and are given only where an element's atoms differ by 0.05 e or more.", "A Bader charge is not an oxidation state: in a salt it's usually smaller, and in an alloy it also counts how the atoms share the space.", "Our own script averages the atoms' charges, and gives any maximum of the density on a bond between two like atoms of a non-metal or metalloid to those atoms.", "Electrons between the atoms, as in an electride, count as an atom's unless the density has a maximum there.", "The values leave out spin–orbit coupling.", "The remaining notes are on the crystal's structure and ground state.", "r²SCAN+rVV10 can give a metal moments that are too large, or that the real one lacks, and can choose the wrong order."], "caution": "The crystal's structure or ground state is in some doubt; see the notes after the results.", "values": {"mean_charges_e": {"Cr": 0.95, "Nb": 1.23, "Te": -0.57}, "charges_of_unlike_sites_e": {"Te1": -0.56, "Te2": -0.6, "Te3": -0.55}, "mean_basin_volumes_Å3": {"Cr": 12.0, "Nb": 15.6, "Te": 33.2}}, "structure": {"cell": {"a": 14.587, "b": 3.747, "c": 9.273, "beta": 106.91}, "sites": [["Cr", "2a", 0, 0, 0], ["Nb", "4i", 0.3196, 0, 0.6459], ["Te", "4i", 0.0295, 0, 0.3042], ["Te", "4i", 0.3203, 0, 0.3464], ["Te", "4i", 0.3608, 0, 0.9657]], "relaxed_in": "r²SCAN+rVV10", "starting_structure": "a calculated one from the Alexandria database"}, "ground_state": {"method": "r²SCAN+rVV10", "program": "our DFT code", "energy_above_hull_meV_per_atom": 37, "magnetic_order": "antiferromagnetic", "kind_of_order_is_decided_in_this_method": false}, "notes_on_the_results": {"notes": ["The remaining notes are on the crystal's structure and ground state.", "The magnetic order is undecided, since the lowest states are too close to rank with confidence."]}, "run_times": {"this_property": ["Our DFT code, r²SCAN+rVV10 single point with Bader charges (18 atoms, 216 k-points, spin-polarised): 84 s on 16 vCPUs (AMD EPYC)."]}}